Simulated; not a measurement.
{"formula": "Cs3NpO2Cl4", "space_group": "C2/c", "property": "surface energy and band edges", "of": {"face": "(1 0 0)", "termination": "half a plane of Cs, with Cl at 1.32 Å beneath it as cut"}, "method": {"name": "r²SCAN+rVV10 on a slab, with HSE06 for the band edges that are marked so", "program": "dft", "known_error": "Magnets with a gap are untested, and on ten faces of other crystals ionisation energies were on average 0.8 eV too low in r²SCAN and 0.4 eV off in HSE06, and up to 1.7 and 1.1 too low."}, "notes": ["The slab was started in the crystal's magnetic order, and no other was tried at the face.", "Its f electrons can settle in other orbitals than the crystal's, which isn't checked directly. In our tests that moved a metal's surface energy by about 0.1 J/m², and made an oxide's far too high.", "The band edges are the crystal's own, and leave out the face's states in the gap.", "The moments are sizes, for each element's outermost atoms, however deep those lie. Each is within a sphere whose radius is about 0.4 of its atom's shortest bond, so a change in that bond at the face changes the value by that alone.", "The cut leaves half of one plane on each side, and a face that ends in a whole plane can have very different values.", "The cut breaks 11.0 Cs–Cl (3.41 to 3.80 Å) and 2.2 Cs–O (3.03 Å) bonds per nm², for the two new faces together.", "The slab's atoms weren't shaken in DFT, so any distortion that orders the orbitals at the face may have been missed. In our tests with a U on six faces whose ions have a choice of orbitals, shaking lowered two surface energies, by 12 and 23%.", "The slab is bare and stoichiometric. A learned potential (PET-OMat) chose its cut and starting positions, from which r²SCAN+rVV10 relaxed it, with its middle held. A reconstruction may have been missed.", "The remaining notes are on the crystal's structure and ground state.", "A partly filled 5f shell has several states in r²SCAN, and a calculation can end in one that is up to 0.1 eV per atom above the lowest, with another gap and another ranking of the magnetic orders.", "The ground state's moments on neptunium are the spins alone, without the orbital moments that spin–orbit coupling brings. The real moments on neptunium, and their order, may be quite different, or they may vanish.", "r²SCAN puts the filled 5f levels of neptunium too high and the empty ones too low, so the real gap may be much wider than r²SCAN's, as it was by 1.5 to 2 eV in our tests of three dioxides.", "With spin–orbit coupling a gap in r²SCAN+rVV10 is usually too narrow, so it needn't be nearer the real one than the gap without.", "r²SCAN+rVV10 can choose the wrong magnetic order, or give one to a crystal that really has none."], "caution": "The crystal's structure or ground state is in some doubt; see the notes after the results.", "values": {"surface_energy_J_per_m2": 0.24, "ionisation_energy_eV": 3.85, "electron_affinity_eV": 1.92, "ionisation_energy_hse06_eV": 5.18, "electron_affinity_hse06_eV": 1.11, "gap_at_face_eV": 1.64, "filled_surface_states_above_valence_top_eV": 0.16, "empty_surface_states_below_conduction_bottom_eV": 0.13, "tensile_surface_stress_averaged_over_directions_N_per_m": -0.1, "outer_atoms_move_out_from_slab_middle_A": {"Cs": -0.14}, "moment_within_spheres_of_topmost_atoms_μB": {"Np": 1.53}, "their_moment_within_spheres_in_the_crystal_μB": {"Np": 1.54}}, "structure": {"cell": {"a": 15.575, "b": 7.166, "c": 12.657, "beta": 117.57}, "sites": [["Cs", "4e", 0, 0.0741, 0.25], ["Cs", "8f", 0.1508, 0.3102, 0.6274], ["Np", "4c", 0.25, 0.25, 0], ["O", "8f", 0.1983, 0.1053, 0.8665], ["Cl", "8f", 0.0959, 0.1793, 0.0468], ["Cl", "8f", 0.1533, 0.4442, 0.3641]], "relaxed_in": "r²SCAN+rVV10", "starting_structure": "a measured one from the Crystallography Open Database", "slab": {"atoms": 60, "thickness_A": 20.7, "surface_cell": {"a": 7.17, "b": 12.66, "gamma": 90.0}}}, "ground_state": {"method": "r²SCAN+rVV10", "program": "dft", "energy_above_hull_meV_per_atom": 11, "magnetic_order": "ferromagnetic", "kind_of_order_is_decided_in_this_method": false}, "notes_on_the_results": {"notes": ["The values leave out spin–orbit coupling, which takes the crystal's gap from 1.93 to 1.75 eV, and can move both band edges.", "The remaining notes are on the crystal's structure and ground state.", "The magnetic order is undecided, since the lowest states are too close to rank with confidence. The spins lie 7.2 Å or more apart and hardly couple, so they would be paramagnetic at all but the lowest temperatures."]}, "run_times": {"this_property": ["The learned potential PET-OMat, first guess at the structure, which DFT may not use (20 atoms): 11 s on 4 vCPUs (AMD EPYC).", "The learned potential PET-OMat, screening and relaxations of candidate slabs, 4 runs: from 91 s (at most 96 atoms, 1 face) to 9.4 min (at most 96 atoms, 14 faces) on 16 vCPUs (AMD EPYC), summing to 18 min.", "r²SCAN+rVV10 relaxation in a fixed cell, 6 runs (spin-polarised, cell with vacuum): from 21 min (40 atoms, 4 k-points, 5 steps) to 77 min (80 atoms, 4 k-points, 8 steps) on 16 vCPUs (AMD EPYC), summing to 4.4 h.", "r²SCAN+rVV10 single point, 13 runs (spin-polarised): from 4.3 min (20 atoms, 24 k-points) to 58 min (40 atoms, 9 k-points, cell with vacuum) on 16 vCPUs (AMD EPYC), summing to 4.0 h.", "r²SCAN+rVV10 single point, 4 runs (spin-polarised): from 9.8 min (60 atoms, 6 k-points, cell with vacuum) to 3.7 h (40 atoms, 56 k-points, cell with vacuum) on 32 vCPUs, summing to 4.6 h.", "r²SCAN+rVV10 single point, with its SCF unconverged, 2 runs (spin-polarised, cell with vacuum): 24 min (60 atoms, 6 k-points) and 1.9 h (40 atoms, 56 k-points) on 16 vCPUs (AMD EPYC).", "r²SCAN+rVV10 single point with band energies, with its SCF unconverged (60 atoms, 6 k-points, bands at 17 k-points, spin-polarised, cell with vacuum): 28 min on 16 vCPUs (AMD EPYC).", "r²SCAN+rVV10 single point with band energies, 2 runs (60 atoms, 6 k-points, bands at 17 k-points, spin-polarised, cell with vacuum): 12 to 24 min each on 32 vCPUs.", "r²SCAN+rVV10 single point with band energies, 2 runs (spin-polarised): 3.1 min (20 atoms, 12 k-points, bands at 1 k-point) and 53 min (80 atoms, 6 k-points, bands at 17 k-points, cell with vacuum) on 16 vCPUs (AMD EPYC).", "HSE06 single point with band energies (20 atoms, 12 k-points, bands at 4 k-points, spin-polarised): 27 min on 16 vCPUs (AMD EPYC).", "HSE06 single point with band energies (20 atoms, 12 k-points, bands at 4 k-points, spin-polarised): 6.0 min on 32 vCPUs (AMD EPYC).", "PBEsol+U single point, 3 runs (20 atoms, 4 k-points, spin-polarised): 17 s to 2.0 min each on 4 vCPUs (AMD EPYC), summing to 2.7 min.", "PBEsol+U search for the lowest filling of the orbitals (20 atoms, 4 k-points, spin-polarised, light settings): 3.5 min on 4 vCPUs (AMD EPYC).", "HSE06 single point, unfinished (40 atoms, 4 k-points, spin-polarised, cell with vacuum): 5.0 h on 16 vCPUs (AMD EPYC).", "HSE06 single point, with its SCF unconverged, 2 runs (40 atoms, 2 k-points, spin-polarised, cell with vacuum): 4.8 to 6.3 min each on 16 vCPUs (AMD EPYC).", "HSE06 single point, 2 runs (40 atoms, 2 k-points, spin-polarised, cell with vacuum): 4.5 to 4.7 h each on 16 vCPUs.", "Together these used 602 vCPU-hours.", "These runs were for 4 cuts of its faces together."]}}